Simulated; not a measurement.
{"formula": "Y2Ni4IrGa3", "space_group": "P-4m2", "property": "magnetic ground state among collinear orders", "method": {"name": "r²SCAN", "program": "dft", "known_error": "On metals of V to Ni other than oxides and halides in our tests, it told rightly whether a magnet has a net moment or is an antiferromagnet in 82 of 96, made strong magnets' net moments 14% too large on average, and gave moments to 13 of 22 that have no magnetic order. Its competing phases and elements may have used any of our builds. Put on one zero, their energies agreed within 0.13 meV per atom in nine of ten, but about one magnetic run in fifty ended in another state."}, "notes": ["The moments are spins alone, and a site's is that within a sphere whose radius is about 0.4 of its atom's shortest bond.", "A label such as Ni1 counts that element's sites, in the structure's order.", "The values with spin–orbit coupling rest on a further run, with no atom moved and the spins started along c. All the others leave it out.", "The polarisation is averaged over about 0.1 eV.", "Moments that are too large can reverse the polarisation's sign, as they do in iron.", "In our tests r²SCAN made most magnetic metals' net moments too large, a few by over half. A weak moment can be several times too large, and even a large one may not be real."], "caution": "Some of these results are doubtful; see the notes after them.", "values": {"magnetic_order": "ferromagnetic", "kind_of_order_is_decided_in_this_method": false, "net_moment_μB_per_formula_unit": 0.22, "magnetisation_T": 0.016, "site_moments_μB": {"Ni1": 0.16, "Ni2": 0.18}, "spin_polarisation_at_fermi_level_percent": 10, "with_spin_orbit": {"sizes_of_spin_moments_μB": {"Ni": {"from": 0.02, "to": 0.18}}, "net_spin_moment_μB_per_formula_unit": 0.41}, "without_it_on_the_same_k_points": {"sizes_of_spin_moments_μB": {"Ni": {"from": 0.06, "to": 0.2}}, "net_spin_moment_μB_per_formula_unit": 0.55}, "list_of_orders": [{"order": "parallel spins", "energy_meV_per_magnetic_atom": 0}, {"order": "spins opposed in all of the Ni1–Ni1 pairs at 10.35 Å", "energy_meV_per_magnetic_atom": 0.4}, {"order": "no moments", "energy_meV_per_magnetic_atom": 6.4}]}, "structure": {"cell": {"a": 3.912, "c": 10.349}, "sites": [["Y", "2g", 0, 0.5, 0.2535], ["Ni", "1a", 0, 0, 0], ["Ni", "1b", 0.5, 0.5, 0], ["Ni", "2g", 0, 0.5, 0.6425], ["Ir", "1c", 0.5, 0.5, 0.5], ["Ga", "1d", 0, 0, 0.5], ["Ga", "2g", 0, 0.5, 0.8711]], "relaxed_in": "r²SCAN", "starting_structure": "a calculated one from the Alexandria database"}, "ground_state": {"method": "r²SCAN", "program": "dft", "energy_above_hull_meV_per_atom": 92}, "notes_on_the_results": {"notes": ["By their coarse meshes of k-points, the list's energies can be several meV off.", "The magnetic order is undecided, since the lowest states are too close to rank with confidence. The values are for one of them. DFT often gives a metal weak moments that the real one lacks, so this one's may not be real.", "No state is clearly lower than this one, of those found from ten collinear starts. The list's distances and energies, per magnetic atom, are from rougher runs with fewer k-points, on the structure relaxed from parallel spins. With the full k-points, and relaxed only where that promised a gain, the best other state lies 0.1 meV per magnetic atom higher. One rougher run, whose opposed spins are slight within the atomic spheres, ended 2.5 meV per magnetic atom above parallel spins, and isn't counted among the other states. The atoms that count as magnetic here are half of the Ni.", "Its states at the Fermi level have no value with spin–orbit coupling, since the ground state and the further runs with it and without it don't all have the same net moment, which may or may not be the coupling's doing."]}}